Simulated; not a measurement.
{"formula": "UOI3", "space_group": "C2/m", "property": "Bader charges", "method": {"name": "r²SCAN+rVV10, with Bader's analysis of the density", "program": "our DFT code", "known_error": "In our tests on over 100 crystals, our DFT code's and VASP's mean charges of an element differed by 0.01 e in the median, and by about 0.3 e at most, in perchlorates, where our DFT code's match a calculation with all the electrons."}, "notes": ["Sites are numbered by element in the order of the structure's list, and are given only where an element's atoms differ by 0.05 e or more.", "A Bader charge is not an oxidation state: in a salt it's usually smaller, and in an alloy it also counts how the atoms share the space.", "Our own script averages the atoms' charges, and gives any maximum of the density on a bond between two like atoms of a non-metal or metalloid to those atoms.", "The values leave out spin–orbit coupling.", "The remaining notes are on the crystal's structure and ground state.", "A partly filled 5f shell has several states in r²SCAN, and a calculation can end in one that is up to 0.1 eV per atom above the lowest, with another gap and another ranking of the magnetic orders.", "The ground state's moments on uranium are the spins alone, without the orbital moments that spin–orbit coupling brings. The real moments on uranium, and their order, may be quite different, or they may vanish.", "r²SCAN puts the filled 5f levels of uranium too high and the empty ones too low, so the real gap may be much wider than r²SCAN's, as it was by 1.5 to 2 eV in our tests of three dioxides.", "With spin–orbit coupling a gap in r²SCAN+rVV10 is usually too narrow, so it needn't be nearer the real one than the gap without.", "r²SCAN+rVV10 can choose the wrong magnetic order, or give one to a crystal that really has none."], "caution": "The crystal's structure or ground state is in some doubt; see the notes after the results.", "values": {"mean_charges_e": {"U": 2.35, "O": -1.18, "I": -0.39}, "charges_of_unlike_sites_e": {"I1": -0.38, "I2": -0.37, "I3": -0.42}, "mean_basin_volumes_Å3": {"U": 18.1, "O": 12.6, "I": 46.2}}, "structure": {"cell": {"a": 18.677, "b": 4.055, "c": 10.291, "beta": 118.83}, "sites": [["U", "4i", 0.1978, 0, 0.3279], ["O", "4i", 0.2751, 0, 0.5814], ["I", "4i", 0.0425, 0, 0.3251], ["I", "4i", 0.3382, 0, 0.2823], ["I", "4i", 0.3809, 0, 0.9379]], "relaxed_in": "r²SCAN+rVV10", "starting_structure": "a guess, made by putting other elements into another crystal's structure, and relaxing or resizing it with learned potentials"}, "ground_state": {"method": "r²SCAN+rVV10", "program": "our DFT code", "energy_above_hull_meV_per_atom": 0, "magnetic_order": "antiferromagnetic"}, "notes_on_the_results": {"notes": ["The remaining notes are on the crystal's structure and ground state.", "A distortion to a lower symmetry shifts atoms by up to 0.09 Å, which is averaged out in the structure that is given.", "The ground state's band edges weren't searched for again with spin–orbit coupling, so its gap with that may be too wide."]}, "run_times": {"this_property": ["Our DFT code, r²SCAN+rVV10 single point with Bader charges (40 atoms, 36 k-points, spin-polarised): 33 min on 32 vCPUs (Intel Xeon)."]}}